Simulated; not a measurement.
{"formula": "Ba2PtZrO6", "space_group": "Fm-3m", "property": "point defect", "of": {"defect": "Nb on Zr's site"}, "method": {"name": "HSE06 supercell at one k-point, with the atoms held where r²SCAN left them after a search in PBEsol, and corrected for its size", "program": "VASP 6.6.1, with our DFT code for the band gap and the permittivities, and pydefect 0.10.1 for the correction"}, "notes": ["Charges from +1 to −1 were calculated, in a supercell of 60 atoms whose images lie 10.1 Å apart. There, at one mean-value k-point, away from Γ, VASP relaxed nine defect structures with PBEsol, and then, with r²SCAN, the best at each charge that the defect held. A relaxation stops, often at its first step in the second functional, once it is predicted to gain under 4 meV more in the first or 8 meV in the second, and that gain is counted. One that runs out of steps may have up to 50 meV left. The size correction (after Kumagai and Oba) uses a static permittivity of 19.7.", "Only the nearest neighbours are listed, so longer bonds may be left out.", "In such a compound of Pt, HSE06's gap may be too wide as well as too narrow, and the levels' depths err with it.", "The remaining notes are on the crystal's structure and ground state.", "In our tests on compounds of Rh, Ir, Pd, Pt or Au with oxygen or a halogen, the gap in r²SCAN was typically 30 to 50% narrower than HSE06's, which may itself be too wide.", "With spin–orbit coupling a gap in r²SCAN is usually too narrow, so it needn't be nearer the real one than the gap without."], "caution": "Some of these results are doubtful; see the notes after them.", "structure": {"cell": {"a": 8.211}, "sites": [["Ba", "8c", 0.25, 0.25, 0.25], ["Pt", "4a", 0, 0, 0], ["Zr", "4b", 0.5, 0.5, 0.5], ["O", "24e", 0.2464, 0, 0]], "relaxed_in": "r²SCAN", "starting_structure": "a calculated one from the Alexandria database"}, "values": {"host_band_gap_eV": 3.31, "stable_charges": [1, 0], "further_charges_may_be_stable": true, "transition_levels": [{"charges": "+1/0", "above_valence_band_eV": 2.4, "below_conduction_band_eV": 0.91}]}, "ground_state": {"method": "r²SCAN", "program": "our DFT code", "energy_above_hull_meV_per_atom": 0, "magnetic_order": "none"}, "notes_on_the_results": {"notes": ["VASP then ran HSE06 on three of the defect's structures and on the perfect cell, with the atoms held. Those are the states that were stable in r²SCAN or might become so, with any other spin that lay lowest in PBEsol but that neither of the two could hold, and the hybrid hasn't tested any other charge. The valence-band top is the perfect cell's highest level, moved by r²SCAN's step from its k-point to the true top, and the gap of 3.3 eV is HSE06's by our DFT code. These values leave out spin–orbit coupling, which narrows the ground state's gap by 0.12 eV.", "As the Fermi level rises through the gap, the defect's charge goes from +1 to 0. (+1/0) lies 2.40 eV above the valence-band top and 0.91 eV below the conduction-band bottom. No negative state was found to be stable in the gap (but no starting structure put a second electron into the first one's distortion).", "Counting from the valence-band top, the study from r²SCAN's energies, in the same gap, has (+1/0) at 2.40 eV. That study's energy at a charge of 0 isn't plain r²SCAN's, whose self-interaction tends to spread a carrier. The trapped electron's energy is taken from its orbital, as calculated in the same structure without that carrier.", "At a charge of +1, it has 6 O at 2.02 Å, where Zr had 6 O at 2.08 Å. At a charge of 0, with one unpaired electron and 62% of the atoms' spin on one Pt, it has 6 O at 1.90 to 2.03 Å, where Zr had 6 O at 2.08 Å.", "At a charge of 0, HSE06 leaves a force of 0.7 eV/Å, net of any in the perfect cell, on an atom, so that state might gain up to some tenths of an eV by relaxing. With self-interaction taken out, the study in r²SCAN traps an electron 0.91 eV from the conduction-band bottom, at a charge of 0. Methods can differ by half an eV or more on such a carrier, even on one structure.", "Where Nb has a partly filled d or f shell, its levels are less sure, since its structures and spins come from semilocal functionals, and a hybrid too can misplace such a shell. At a charge of −1 the extra electrons spread widely from each of the search's usual starting structures that settled in PBEsol, whose conduction band lies too low. So three distorted starting structures were relaxed again at a k-point where that band lies 0.26 eV higher. None gave a settled structure with those electrons localised in the gap. A DX centre isn't ruled out."], "on_the_method": {"known_error": "Twenty donors' levels were 0.13 eV from measured ones on average, but the eight deeper than 0.1 eV were 0.3 off and the worst 1.2."}}, "run_times": {"this_property": ["Our DFT code, HSE06 single point (10 atoms, 4×4×4 k-mesh): 10 s on 16 vCPUs (AMD EPYC).", "Our DFT code, r²SCAN single point with band energies (10 atoms, 5×5×5 k-mesh, bands at 4 k-points): 10 s on 4 vCPUs (Intel Xeon).", "Our DFT code, r²SCAN DFPT Γ-point phonons, permittivity and Born charges with their ground state (10 atoms, 5×5×5 k-mesh, further k-points of its own for the field's response): 25 s on 16 vCPUs (AMD EPYC).", "pydefect, finite-size charge corrections, 15 runs: 1 to 3 s each on 4 vCPUs (AMD EPYC), summing to 33 s.", "Its runs, timed or not, include those on the perfect crystal, and the semilocal search for the defect's structures."]}}